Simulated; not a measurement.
{"formula": "La11Ni4Ag9", "space_group": "Cmmm", "property": "orbital make-up of the electronic states", "method": {"name": "r²SCAN, with Löwdin's projections of the states", "program": "our DFT code", "known_error": "In our tests on 61 crystals, our DFT code and VASP agreed within 0.05 eV on a centre and 1 point on a share nine times in ten, but another choice of orbitals often changes a share by 10 to 60% of itself, and typically moves a centre by 0.1 eV, or by 0.3 for an early metal's d and 0.7 for a metal's p."}, "notes": ["Our DFT code projects the states on free atoms' orbitals, made orthogonal by Löwdin's method, and our own script averages over energy, so counts and shares are approximate.", "A shell's centre is the mean energy of the middle 80% of its filled states, over all its element's atoms, and its marks are the means around their 10% and 90% points. Its count includes its share of the bonds, so a formally empty shell has one too.", "Energies are from the Fermi level, and states are counted down to −12 eV, or −17 for La 5d. A shell may have gaps between its marks, so its centre is a mean and needn't be a level. Weight in a distant band can pull a mark far out, and the centre too.", "Densities of states are of both spins, and are converged to about 5%, except beside narrow peaks and in dips. Those at the Fermi level are averaged over about 0.1 eV, so beside a steep edge they take in its tail.", "The rest of the states lies in shells that aren't named, such as most elements' outer s, or in no orbital, as between the atoms. Most metals' empty p shells aren't projected on, so their neighbours' counts and shares take in part of that weight.", "The d shell of La is wide enough to take in part of the neighbours' states, so its weight in the filled states and at the Fermi level can be too high.", "The f shell of La is empty in the free atom, so its count is mixed in from other states, and its weight in the filled states and at the Fermi level depends much on the projection."], "structure": {"cell": {"a": 14.543, "b": 21.839, "c": 3.774}, "sites": [["La", "2a", 0, 0, 0], ["La", "4g", 0.3056, 0, 0], ["La", "4i", 0, 0.1681, 0], ["La", "4i", 0, 0.3727, 0], ["La", "8p", 0.2454, 0.1679, 0], ["Ni", "8q", 0.1503, 0.4001, 0.5], ["Ag", "2c", 0.5, 0, 0.5], ["Ag", "8q", 0.1031, 0.2675, 0.5], ["Ag", "8q", 0.145, 0.0702, 0.5]], "relaxed_in": "r²SCAN", "starting_structure": "a calculated one from the Alexandria database"}, "values": {"filled_shells": {"La 5d": {"electrons_per_atom": 2.4, "centre_eV": -1.8, "lower_mark_eV": -4.5, "upper_mark_eV": -0.2}, "La 4f": {"electrons_per_atom": 0.2, "centre_eV": -1.53, "lower_mark_eV": -4.6, "upper_mark_eV": -0.1}, "Ni 3d": {"electrons_per_atom": 8.9, "centre_eV": -1.85, "lower_mark_eV": -2.4, "upper_mark_eV": -1.4}, "Ag 4d": {"electrons_per_atom": 9.7, "centre_eV": -5.01, "lower_mark_eV": -5.4, "upper_mark_eV": -4.6}}, "states_at_the_fermi_level_per_eV_per_atom": 0.85, "mean_states_per_eV_per_atom_in_ranges_from_the_fermi_level": {"−1.5 to 0 eV": 0.61, "−0.3 to 0 eV": 0.87, "0 to 0.3 eV": 0.91, "0 to 1.5 eV": 1.01}, "shares_at_the_fermi_level_percent": {"La 5d": 63, "La 4f": 6, "Ni 3d": 6, "Ag 4d": 3, "the rest": 22}, "states_at_the_fermi_level_per_eV_per_atom_of_its_element": {"La 5d": 1.17, "La 4f": 0.12, "Ni 3d": 0.3, "Ag 4d": 0.063}}, "ground_state": {"method": "r²SCAN", "program": "our DFT code", "energy_above_hull_meV_per_atom": 10, "magnetic_order": "none"}, "notes_on_the_results": {"notes": ["Within 1.5 eV of the Fermi level the density of states, per eV and atom and averaged over about 0.1 eV, is highest (1.66) at the upper end of that range. Within 1.5 eV of the Fermi level it is lowest (0.23) at −1.00 eV."]}, "run_times": {"this_property": ["Our DFT code, r²SCAN single point with density of states (24 atoms, 90 k-points, 612-point k-mesh for the density of states): 2.3 min on 16 vCPUs (Intel Xeon)."]}}